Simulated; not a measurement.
{"formula": "Rh2CoSn", "space_group": "I4/mmm", "property": "surface energy and work function", "of": {"face": "(0 0 1)", "termination": "half a plane of CoSn, with 2 Rh at 1.60 Å beneath it as cut"}, "method": {"name": "r²SCAN on a slab", "program": "dft", "known_error": "In our r²SCAN tests on four faces of Fe and Ni, work functions were 0.25 to 1.0 eV too low, and Fe's mean surface energy matched measurement; other magnets' are untested."}, "notes": ["The slab was started in the crystal's magnetic order, and no other was tried at the face.", "The surface stress is rough: in our test on one face of a metal, it went from 0.8 to 1.9 N/m with the mesh and the thickness.", "The moments are sizes, for each element's outermost atoms, however deep those lie. Each is within a sphere whose radius is about 0.4 of its atom's shortest bond, so a change in that bond at the face changes the value by that alone.", "The cut leaves half of one plane on each side, and a face that ends in a whole plane can have very different values.", "The cut breaks 21.7 Rh–Co (2.67 Å), 21.7 Rh–Sn (2.67 Å) and 10.9 Co–Sn (3.03 Å) bonds per nm², for the two new faces together.", "The slab is bare and stoichiometric. A learned potential (PET-OMat) chose its cut and starting positions, from which r²SCAN relaxed it. A reconstruction may have been missed, and no other thickness was tried.", "The values leave out spin–orbit coupling.", "The remaining notes are on the crystal's structure and ground state.", "r²SCAN puts the magnetic metals Cr, Fe and Co too low in energy beside many of their compounds, so one that has been made can seem unstable, most of all where that element is among its competing phases.", "r²SCAN can give a metal moments that are too large, or that the real one lacks, and can choose the wrong order."], "structure": {"cell": {"a": 4.29, "c": 6.389}, "sites": [["Rh", "4d", 0, 0.5, 0.25], ["Co", "2a", 0, 0, 0], ["Sn", "2b", 0, 0, 0.5]], "relaxed_in": "r²SCAN", "starting_structure": "a calculated one from the Materials Project", "slab": {"atoms": 32, "thickness_A": 12.8, "surface_cell": {"a": 6.07, "b": 6.07, "gamma": 90.0}}}, "values": {"surface_energy_J_per_m2": 2.03, "work_function_eV": 4.38, "tensile_surface_stress_averaged_over_directions_N_per_m": 1.2, "outer_atoms_move_out_from_slab_middle_A": {"Co": -0.35, "Sn": -0.19}, "moment_within_spheres_of_topmost_atoms_μB": {"Co": 2.27, "Rh": 0.41}, "their_moment_within_spheres_in_the_crystal_μB": {"Co": 2.13, "Rh": 0.39}}, "ground_state": {"method": "r²SCAN", "program": "dft", "energy_above_hull_meV_per_atom": 15, "magnetic_order": "ferromagnetic"}, "notes_on_the_results": {"notes": ["Another cut of this face gives 2.1 J/m², as the mean of its two sides."]}, "run_times": {"this_property": ["The learned potential PET-OMat, first guess at the structure, which DFT may not use (4 atoms): 11 s on 4 vCPUs (AMD EPYC).", "The learned potential PET-OMat, screening and relaxations of candidate slabs, 3 runs (at most 96 atoms): from 21 s (1 face) to 2.7 min (14 faces) on 16 vCPUs, summing to 3.7 min.", "r²SCAN relaxation in a fixed cell, 6 runs (spin-polarised, cell with vacuum): from 34 s (16 atoms, 81 k-points, 5 steps) to 5.6 min (32 atoms, 45 k-points, 5 steps) on 16 vCPUs (AMD EPYC), summing to 15 min.", "r²SCAN single point, 8 runs (spin-polarised): from 40 s (8 atoms, 1,701 k-points) to 5.6 min (32 atoms, 104 k-points, cell with vacuum) on 16 vCPUs (AMD EPYC), summing to 20 min.", "r²SCAN single point, 3 runs (4 atoms, spin-polarised): from 87 s (3,549 k-points) to 2.6 min (3,510 k-points) on 4 vCPUs (AMD EPYC), summing to 5.6 min.", "Together these used 11 vCPU-hours.", "These runs were for 6 cuts of its faces together."]}}